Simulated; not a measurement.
{"formula": "Hf2TaFe", "space_group": "P4/mmm", "property": "relaxed structure and formation energy", "method": {"name": "r²SCAN", "program": "our DFT code", "known_error": "On magnetic metals in our tests, it missed measured formation enthalpies by 0.08 eV per atom and volumes by 2% on average. Its competing phases and elements may have used any of our builds. Put on one zero, their energies agreed within 0.13 meV per atom in nine of ten, but about one magnetic run in fifty ended in another state."}, "notes": ["A learned potential took the relaxation's first steps, and DFT finished it. No distortion of lower symmetry was looked for, except any that an order of spins or orbitals brings, so the crystal may be unstable against one.", "The values with spin–orbit coupling rest on a further run, with no atom moved and the spins started along c. All the others leave it out. In our tests on six compounds, our DFT code and VASP differed by 0.01 eV per atom on average in the coupling's effect on the formation energy.", "The hull is built from a list of measured and predicted phases of these elements, in the same method. Most of those were relaxed by a learned potential and then loosely by DFT, which in a few left the potential's cell as it was.", "In our tests the cohesive energies of 22 transition metals missed by 0.4 eV per atom on average, and a compound carries its elements' errors in proportion.", "The states at the Fermi level are averaged over about 0.1 eV.", "The formation energy is relative to hcp Hf, bcc Ta and ferromagnetic bcc Fe.", "Our list of phases has no other structure of this formula, so none was compared.", "r²SCAN puts the magnetic metals Cr, Fe and Co too low in energy beside many of their compounds, so one that has been made can seem unstable, most of all where that element is among its competing phases. In our tests, the formation energies of CoSb, Co₂P, Zr₂Co, HfCo₂, FeGe, FeSi and Cr₃Si lay about 0.1 to 0.2 eV per atom above measured ones, but those of Pt's alloys with Cr or Fe (CrPt₃, FePt, FePt₃ and Fe₃Pt) lay about as far below.", "r²SCAN can give a metal moments that are too large, or that the real one lacks, and can choose the wrong order."], "values": {"formation_energy_eV_per_atom": 0.02, "energy_above_hull_meV_per_atom": 119, "cohesive_energy_eV_per_atom": 6.32, "band_gap_eV": 0.0, "states_at_fermi_level_per_eV_per_atom": 0.75, "unenhanced_sommerfeld_coefficient_mJ_per_K2_per_mol_of_atoms": 1.77, "density_g_per_cm3": 13.83, "volume_Å3_per_atom": 17.83, "magnetic_order": "ferromagnetic", "kind_of_order_is_decided_in_this_method": true, "net_moment_μB_per_formula_unit": 0.51, "formation_energy_with_spin_orbit_eV_per_atom": 0.01, "band_gap_with_spin_orbit_eV": 0.0, "states_at_fermi_level_with_spin_orbit_per_eV_per_atom": 0.77, "dimensions_of_bonding": 3, "is_polar": false, "nearest_neighbours_Å": {"Hf–Fe": 2.72, "Hf–Ta": 3.02}, "neighbours": {"Hf": "4 Fe at 2.72 Å, 4 Ta at 3.02 Å and 5 Hf (1 at 3.10 and 4 at 3.16 Å)", "Ta": "8 Hf at 3.02 Å and 4 Ta at 3.16 Å", "Fe": "8 Hf at 2.72 Å and 4 Fe at 3.16 Å"}, "shortest_distances_of_other_pairs_Å": {"Ta–Fe": 3.57}, "lowest_mixture_of_other_formulas": [{"formula": "HfFe2", "space_group": "Fd-3m", "share_of_atoms": 0.375, "formation_energy_eV_per_atom": -0.256, "structure_is_from": "the Materials Project"}, {"formula": "Hf", "share_of_atoms": 0.375}, {"formula": "Ta", "space_group": "P-42_1m", "share_of_atoms": 0.25, "formation_energy_eV_per_atom": -0.01, "lies_below_the_elements_reference": true, "structure_is_from": "the Materials Project"}], "energy_above_that_mixture_meV_per_atom": 119}, "structure": {"cell": {"a": 3.159, "c": 7.148}, "sites": [["Hf", "2g", 0, 0, 0.2835], ["Ta", "1c", 0.5, 0.5, 0], ["Fe", "1d", 0.5, 0.5, 0.5]], "relaxed_in": "r²SCAN", "before_relaxation": {"source": "a calculated one from the Alexandria database", "space_group": "P4/mmm", "cell": {"a": 3.151, "c": 7.183}, "sites": [["Hf", "2g", 0, 0, 0.2822], ["Ta", "1c", 0.5, 0.5, 0], ["Fe", "1d", 0.5, 0.5, 0.5]]}}, "run_times": {"relaxation_and_ground_state": ["The learned potential PET-OMat, first guess at the structure, which DFT may not use (4 atoms): 7 s on 4 vCPUs (AMD EPYC).", "Our DFT code, r²SCAN single point, 16 runs: from 7 s (4 atoms, 600 k-points, light settings) to 39 s (16 atoms, 162 k-points, spin-polarised, light settings) on 4 vCPUs, summing to 5.0 min.", "Our DFT code, r²SCAN single point, 5 runs (spin-polarised): from 42 s (16 atoms, 192 k-points, light settings) to 80 s (16 atoms, 1,024 k-points) on 16 vCPUs, summing to 5.2 min.", "Our DFT code, r²SCAN relaxation, 2 runs (4 atoms, spin-polarised): 19 s (486 k-points, 6 steps) and 38 s (576 k-points, 5 steps) on 4 vCPUs.", "Our DFT code, r²SCAN relaxation, 7 runs (spin-polarised): from 23 s (4 atoms, 4,096 k-points, 5 steps) to 3.5 min (16 atoms, 1,024 k-points, 5 steps) on 16 vCPUs, summing to 8.2 min.", "Our DFT code, r²SCAN single point with band energies (4 atoms, 4,096 k-points, bands at 288 k-points, spin-polarised): 29 s on 16 vCPUs (Intel Xeon).", "Our DFT code, r²SCAN single point with density of states (4 atoms, 2,000 k-points, spin-polarised): 21 s on 4 vCPUs (AMD EPYC).", "Our DFT code, r²SCAN+SOC single point with density of states (4 atoms, 2,000 k-points): 25 s on 16 vCPUs (AMD EPYC).", "Together these used 4.2 vCPU-hours."]}}